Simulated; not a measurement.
{"formula": "NaH6TeO6F", "space_group": "R3", "property": "Raman spectrum", "method": {"name": "harmonic modes at Γ, from force constants by displacements in r²SCAN+rVV10, and Born charges and Raman tensors by perturbation theory in r²SCAN, with Placzek's formula for a powder's areas at 532 nm and 300 K, off resonance", "program": "The DFT code, with our own scripts for the modes, their symmetries and their areas", "known_error": "In our tests on 40 insulators, half of 110 measured Raman lines were met within 1.4%, and nine in ten within 7%; the line of largest area was the one that is measured strongest in 8 of 10 crystals (whose spectra we took from memory), and no efficiency was set against a measured one."}, "notes": ["Strongest means of largest area. Widths aren't calculated, and a narrow line may stand taller.", "Only a few kinds of bond are examined in naming a mode's motion, so it may also stretch others.", "Stability away from Γ wasn't calculated.", "The values leave out spin–orbit coupling.", "The remaining notes are on the crystal's structure and ground state.", "The gap in r²SCAN+rVV10 is typically 20 to 30% too narrow, by our tests."], "caution": "Some of these results are doubtful; see the notes after them.", "structure": {"cell": {"a": 5.929, "c": 13.414}, "sites": [["Na", "3a", 0, 0, 0], ["H", "9b", 0.016, 0.5404, 0.8991], ["H", "9b", 0.1091, 0.4097, 0.463], ["Te", "3a", 0, 0, 0.3715], ["O", "9b", 0.0208, 0.7391, 0.2938], ["O", "9b", 0.0978, 0.3748, 0.1196], ["F", "3a", 0, 0, 0.8214]], "relaxed_in": "r²SCAN+rVV10", "starting_structure": "a calculated one from the Materials Project"}, "values": {"lines_allowed_by_symmetry": 28, "strongest_line_cm-1": 661, "strongest_line_percent_of_area": 20, "strongest_line_efficiency_1e-9_per_cm_per_sr": 110, "total_efficiency_1e-9_per_cm_per_sr": 550, "lines": [{"frequency_cm-1": 132, "symmetry": "A", "area_percent_of_strongest": 1, "kinetic_energy_and_motion": "Na 75%"}, {"frequency_cm-1": 160, "symmetry": "E", "area_percent_of_strongest": 5, "kinetic_energy_and_motion": "O 81%; turns H₆TeO₆ groups"}, {"frequency_cm-1": 172, "symmetry": "A", "area_percent_of_strongest": "<1", "kinetic_energy_and_motion": "F 68%, O 22%"}, {"frequency_cm-1": 189, "symmetry": "E", "area_percent_of_strongest": 3, "kinetic_energy_and_motion": "O 42%, Na 40%"}, {"frequency_cm-1": 206, "symmetry": "A", "area_percent_of_strongest": 5, "kinetic_energy_and_motion": "O 69%, F 17%"}, {"frequency_cm-1": 231, "symmetry": "E", "area_percent_of_strongest": 2, "kinetic_energy_and_motion": "F 42%, O 28%, Na 25%"}, {"frequency_cm-1": 251, "symmetry": "E", "area_percent_of_strongest": 2, "kinetic_energy_and_motion": "O 51%, Na 18%; bends H₆TeO₆ groups"}, {"frequency_cm-1": 303, "symmetry": "A", "area_percent_of_strongest": 2, "kinetic_energy_and_motion": "O 78%, Te 17%; bends H₆TeO₆ groups"}, {"frequency_cm-1": 331, "symmetry": "A", "area_percent_of_strongest": 6, "kinetic_energy_and_motion": "O 88%; bends H₆TeO₆ groups"}, {"frequency_cm-1": 353, "symmetry": "E", "area_percent_of_strongest": 9, "kinetic_energy_and_motion": "O 70%; bends H₆TeO₆ groups"}, {"frequency_cm-1": 404, "symmetry": "A", "area_percent_of_strongest": 17, "kinetic_energy_and_motion": "O 93%; bends H₆TeO₆ groups"}, {"frequency_cm-1": 415, "symmetry": "E", "area_percent_of_strongest": 35, "kinetic_energy_and_motion": "O 87%; bends H₆TeO₆ groups"}, {"frequency_cm-1": 634, "symmetry": "E", "area_percent_of_strongest": 22, "kinetic_energy_and_motion": "O 94%; stretches Te–O antisymmetrically"}, {"frequency_cm-1": 638, "symmetry": "A", "area_percent_of_strongest": 69, "kinetic_energy_and_motion": "O 88%; stretches Te–O"}, {"frequency_cm-1": 657, "symmetry": "E", "area_percent_of_strongest": 22, "kinetic_energy_and_motion": "O 71%; stretches Te–O antisymmetrically"}, {"frequency_cm-1": 661, "symmetry": "A", "area_percent_of_strongest": 100, "kinetic_energy_and_motion": "O 92%; stretches Te–O"}, {"frequency_cm-1": 686, "symmetry": "E", "area_percent_of_strongest": 2, "kinetic_energy_and_motion": "H 84%; bends H₆TeO₆ groups"}, {"frequency_cm-1": 769, "symmetry": "A", "area_percent_of_strongest": "<1", "kinetic_energy_and_motion": "H 97%; bends H₆TeO₆ groups"}, {"frequency_cm-1": 916, "symmetry": "A", "area_percent_of_strongest": "<1", "kinetic_energy_and_motion": "H 97%; bends H₆TeO₆ groups"}, {"frequency_cm-1": 938, "symmetry": "E", "area_percent_of_strongest": "<1", "kinetic_energy_and_motion": "H 97%; bends H₆TeO₆ groups"}, {"frequency_cm-1": 1169, "symmetry": "E", "area_percent_of_strongest": 1, "kinetic_energy_and_motion": "H 95%; bends H₆TeO₆ groups"}, {"frequency_cm-1": 1186, "symmetry": "A", "area_percent_of_strongest": "<1", "kinetic_energy_and_motion": "H 94%; bends H₆TeO₆ groups"}, {"frequency_cm-1": 1249, "symmetry": "A", "area_percent_of_strongest": "<1", "kinetic_energy_and_motion": "H 95%; bends H₆TeO₆ groups"}, {"frequency_cm-1": 1284, "symmetry": "E", "area_percent_of_strongest": "<1", "kinetic_energy_and_motion": "H 95%; bends H₆TeO₆ groups"}, {"frequency_cm-1": 2656, "symmetry": "E", "area_percent_of_strongest": 23, "kinetic_energy_and_motion": "H 93%; stretches O–H"}, {"frequency_cm-1": 3002, "symmetry": "A", "area_percent_of_strongest": 47, "kinetic_energy_and_motion": "H 94%; stretches O–H"}, {"frequency_cm-1": 3239, "symmetry": "A", "area_percent_of_strongest": 56, "kinetic_energy_and_motion": "H 94%; stretches O–H"}, {"frequency_cm-1": 3247, "symmetry": "E", "area_percent_of_strongest": 64, "kinetic_energy_and_motion": "H 94%; stretches O–H"}], "optical_modes_by_where_symmetry_allows_them": {"Raman and infrared": "14A + 14E"}, "mean_electronic_permittivity": 2.55}, "ground_state": {"method": "r²SCAN+rVV10", "program": "dft", "energy_above_hull_meV_per_atom": 0, "magnetic_order": "none"}, "notes_on_the_results": {"notes": ["The line at 638 cm⁻¹ is 69% as strong as the strongest, so the calculation's error could make them change places.", "In the vibration at 661 cm⁻¹, with the largest move of an atom taken as 0.1 Å, the first-order changes of length include +0.01 to +0.11 Å for Te–O (1.92 to 1.93 Å long) and −0.02 to 0.00 Å for Na–O (2.33 to 2.56 Å long, and changing most at 2.33).", "For the three strongest lines, the sites with at least 15% of the kinetic energy are: O1 (88%) in the A line at 661 cm⁻¹; O2 (87%) in the A line at 638 cm⁻¹; H1 (93%) in the E line at 3247 cm⁻¹. An element's sites are numbered in the structure's order.", "Polar modes are given at their transverse frequencies, with only the Raman area that is scattered within about 15 cm⁻¹ of those. Their longitudinal and oblique waves scatter at other frequencies, up to 3365 cm⁻¹, and are left out of the lines, the total and the shares."]}, "run_times": {"this_property": ["r²SCAN+rVV10 finite-difference Γ-point phonons with their ground state (15 atoms, 4×4×4 k-mesh): 75 s on 16 vCPUs (AMD EPYC).", "r²SCAN DFPT permittivity and Born charges with their ground state (15 atoms, 4×4×4 k-mesh, further k-points of its own for the field's response): 8 s on 16 vCPUs (AMD EPYC).", "r²SCAN DFPT Raman tensors and χ⁽²⁾ with their ground state (15 atoms, 3×3×3 k-mesh, 4×4×4 k-mesh for the density and further k-points of its own for the field's response): 30 s on 16 vCPUs (AMD EPYC).", "Together these used 30 vCPU-minutes."]}}